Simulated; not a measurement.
{"formula": "Na2VF5", "space_group": "C2/c", "property": "band gap", "method": {"name": "HSE06, without phonons or spin–orbit coupling", "program": "dft", "known_error": "In our tests on 44 magnetic insulators of 3d metals, HSE06 missed the measured gap, mostly an edge of absorption, by 0.7 eV on average, and was usually too wide."}, "notes": ["Excitations within a partly filled d shell can absorb light far below this gap.", "Coordinates of k are in the reciprocal axes of the conventional cell.", "The remaining notes are on the crystal's structure and ground state.", "r²SCAN+U can choose the wrong magnetic order, or give one to a crystal that really has none."], "structure": {"cell": {"a": 11.546, "b": 5.366, "c": 7.445, "beta": 113.45}, "sites": [["Na", "8f", 0.1403, 0.4928, 0.2625], ["V", "4a", 0, 0, 0], ["F", "4e", 0, 0.1558, 0.25], ["F", "8f", 0.0733, 0.305, 0.9634], ["F", "8f", 0.1636, 0.1411, 0.6348]], "relaxed_in": "r²SCAN+U (U = 1 eV on V)", "starting_structure": "a calculated one from the Alexandria database"}, "values": {"band_gap_eV": 3.79, "gap_type": "direct", "valence_top_at": "zone-boundary point k = (0.5, 0.5, −0.5)", "conduction_bottom_at": "zone-boundary point k = (0.5, 0.5, −0.5)", "least_direct_gap_eV": 3.79, "sizes_of_the_largest_moments_within_atomic_spheres_μB": {"V": 1.53}}, "ground_state": {"method": "r²SCAN+U", "program": "dft", "energy_above_hull_meV_per_atom": 2, "band_gap_eV": 2.02, "magnetic_order": "antiferromagnetic"}, "notes_on_the_results": {"notes": ["The conduction bands are as low at the zone-boundary point k = (0.5, 0.5, 0), to within 0.01 eV."]}, "run_times": {"this_property": ["HSE06 single point with band energies (16 atoms, 36 k-points, bands at 3 k-points, spin-polarised): 54 s on 16 vCPUs (AMD EPYC)."]}}